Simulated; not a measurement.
{"formula": "CoPdP2O7", "space_group": "C2", "property": "electric field gradients and quadrupole couplings", "method": {"name": "r²SCAN+U (U = 2.3 eV on Co)", "program": "dft", "known_error": "In our tests on 74 crystals, none a known magnet or with a U, 83 quadrupole couplings lay typically 10% from the measured ones, but small ones can be far off, and in four salts with nearly degenerate d orbitals Fe's Mössbauer splittings were mostly 1.6 to 3 times too large."}, "notes": ["The gradients are for atoms at rest. Vzz is the tensor's principal value of largest size. A coupling is the size of eQVzz/h, for the isotope's tabulated quadrupole moment Q (Stone, IAEA, INDC(NDS)-0833, 2021). A site's number counts its element's sites in the structure's order.", "The gradients are those of the magnetic state, whose order, uneven filling of the orbitals or slight distortion can give a site a gradient or an asymmetry that the structure's symmetry forbids. Where it makes a site's atoms differ, the largest is given. An NQR line leaves out the hyperfine field of that order, which would split it.", "The remaining notes are on the crystal's structure and ground state.", "In our tests on oxides, the gap in r²SCAN with a U missed measured ones by 0.5 eV on average, and was about as often too wide as too narrow.", "r²SCAN+U can choose the wrong magnetic order, or give one to a crystal that really has none."], "caution": "Some of these results are doubtful; see the notes after them.", "structure": {"cell": {"a": 6.957, "b": 8.409, "c": 4.569, "beta": 107.74}, "sites": [["Co", "2a", 0, 0, 0], ["Pd", "2a", 0, 0.6241, 0], ["P", "4c", 0.1935, 0.3226, 0.414], ["O", "2b", 0, 0.3786, 0.5], ["O", "4c", 0.1352, 0.8154, 0.2771], ["O", "4c", 0.1673, 0.1636, 0.2647], ["O", "4c", 0.223, 0.4608, 0.2116]], "relaxed_in": "r²SCAN+U (U = 2.3 eV on Co)", "starting_structure": "a calculated one from the Open Quantum Materials Database"}, "values": {"sites": {"Co": {"Vzz_1e21_V_per_m2": 9.0, "asymmetry": 0.25, "Vzz_axis": "at 70° to its shortest bond (to O)", "isotope": "59Co", "quadrupole_coupling_size_MHz": 91.4, "highest_NQR_line_MHz": 19.5}, "Pd": {"Vzz_1e21_V_per_m2": null}, "P": {"Vzz_1e21_V_per_m2": 5.4, "asymmetry": 0.48}, "O1": {"Vzz_1e21_V_per_m2": 14.2, "asymmetry": 0.24, "isotope": "17O", "quadrupole_coupling_size_MHz": 8.76, "highest_NQR_line_MHz": 2.6}, "O2": {"Vzz_1e21_V_per_m2": 10.2, "asymmetry": 0.88, "isotope": "17O", "quadrupole_coupling_size_MHz": 6.33, "highest_NQR_line_MHz": 1.7}, "O3": {"Vzz_1e21_V_per_m2": 9.72, "asymmetry": 0.28, "isotope": "17O", "quadrupole_coupling_size_MHz": 6.02, "highest_NQR_line_MHz": 1.78}, "O4": {"Vzz_1e21_V_per_m2": 10.3, "asymmetry": 0.99, "isotope": "17O", "quadrupole_coupling_size_MHz": 6.37, "highest_NQR_line_MHz": 1.69}}}, "ground_state": {"method": "r²SCAN+U", "program": "dft", "energy_above_hull_meV_per_atom": 60, "magnetic_order": "antiferromagnetic"}, "notes_on_the_results": {"notes": ["In 10²¹ V/m², Vzz comes out as −37.5 (asymmetry 0.02) at Pd. That isn't given as a value, since it's what is left of large parts that cancel, on which our codes have disagreed.", "By Löwdin's projections, Co's d orbitals hold 7.18 electrons, and dxy + dx²−y² − (dxz + dyz)/2 − dz² is +0.13, with z along the axis of Vzz. These counts move charge from anions to cations, so they compare only between sites with like neighbours, and to about 0.03 electron. A positive imbalance makes Vzz more positive, but uneven p orbitals, which aren't counted, often outweigh it.", "Where the asymmetry is near 1, Vzz's sign and axis say little.", "The remaining notes are on the crystal's structure and ground state.", "The electrons with a U may settle in several states, and this is the lowest that a search found in this cell."]}, "run_times": {"this_property": ["r²SCAN+U single point with electric field gradients (22 atoms, 144 k-points, spin-polarised): 78 s on 16 vCPUs (AMD EPYC).", "r²SCAN+U single point (22 atoms, 144 k-points, spin-polarised): 79 s on 16 vCPUs (AMD EPYC).", "Together these used 42 vCPU-minutes."]}}